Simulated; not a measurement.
{"material": "Cd(0001) on TaN-ended TaN(11−21) (ε-TaN structure)", "family": "metal films on conducting carbides and nitrides", "design": {"metal": "Cd(0001)", "substrate": "epsilon-TaN(11-21):TaN"}, "interface": "Cd(0001) on TaN-ended TaN(11−21) (ε-TaN structure)", "metal_structure": "hcp", "model": "A clean film on a clean face, at 0 K. It is strained to a common cell with at least six of its atoms to a layer, and never to a smaller one or a multiple of that, even where the two lattices match, so it usually meets the face at many different sites. The work of adhesion is the work to part them, or twice the metal's surface energy if that is less. The contact angle follows from it by the Young–Dupré equation.", "method": "r²SCAN+rVV10 with PAW at 450 eV, in the DFT code. The learned potential PET-MAD searched for the face's reconstruction and the film's placing, and DFT relaxed the lowest that it found, with the ceramic's lower half held and the film's outer layers rigid. There is no dipole correction. Each material's crystal and surface energy, and an insulator's band edges, were calculated once beforehand, and aren't among this design's timed runs.", "check_against_measurements": {"summary": "The work of adhesion was compared with published wetting, mostly read at second hand (Samsonov 1980, Xiao 1996, Nicholas 1998, Frage 2002, and others). Nearly all is of liquid drops, whose works were divided by 0.78, the median ratio of the liquids' measured tensions to the calculated surface energies. Only six pairs on these crystals were scored, too few for a verdict. Changes between Ag, Cu, Co and Ni on TiN were 0.89 J/m² off, against 1.68 for predicting none. The one change of substrate was 2.7 J/m² off, against a single doubtful angle for Co on ZrN, so the least change is supported only for a change of metal. On TiN and TiC, Ag, Cu, Co and Sn came out 0.5 to 1.2 J/m² too high. Pairs that reacted in the laboratory or were disputed were left out, though some are allowed here, such as Co on TiC. The angle was not scored, and the height is unchecked. Those six are all on the rock salt structure. Two that were found later, Cu on Mo₂C and Ag on Ti₂SnC, were missed by 0.1 and 0.2 J/m². The second was calculated to wet fully, so its value is just twice silver's surface energy. The other structures are unchecked, as are films of Sb, Bi and compounds.", "properties": {"work of adhesion": {"bar": "missed, with an error in a change of 1.30 J/m² where at most 0.45 was allowed, on 4 independent changes where 8 were needed", "least_change_taken_as_resolved": "1.5 J/m²"}}}, "warnings": ["This face's ending names its highest atoms, or an ionic crystal's highest cation, which needn't make up its whole outer plane."], "caution": "Some of these results are doubtful; see the notes after them.", "work_of_adhesion_J_per_m2": 0.92, "work_to_part_J_per_m2": 1.67, "work_to_part_before_sides_relax_J_per_m2": 2.41, "work_to_part_by_PET_MAD_J_per_m2": 1.21, "given_back_as_sides_relax_J_per_m2": {"film": 0.52, "ceramic": 0.22}, "contact_angle_degrees": 0, "metal_surface_energy_J_per_m2": 0.46, "ceramic_surface_energy_mean_of_both_faces_J_per_m2": 3.29, "first_layer_above_highest_ceramic_atom_angstrom": 2.29, "first_layer_to_nearest_ceramic_atom": {"Cd–Ta": {"least_angstrom": 2.88, "mean_angstrom": 3.08, "film_atoms": 14, "film_atoms_near_the_least": 11, "near_means_within_angstrom": 0.35}, "Cd–N": {"least_angstrom": 2.34, "mean_angstrom": 3.02, "film_atoms": 14, "film_atoms_near_the_least": 5, "near_means_within_angstrom": 0.35}}, "in_the_top_angstrom_of_a_cell_of_the_bare_face": "3 N and 3 Ta", "area_angstrom2": 105.0, "film_principal_strains": [0.0226, -0.0392], "angle_as_laid_between_film_shortest_in_plane_bond_and_face_shortest_repeat_degrees": 0.0, "k_mesh": [4, 2, 1], "crystals": ["TaN is indexed in P-62m, with a = 5.189 Å, c = 2.904 Å, as DFT relaxed it. It started from the Crystallography Open Database's entry 2106407, which PET-MAD relaxed first."], "structure_relaxed_by_PET_MAD": {"cell_angstrom": [[5.946, 0.0, 0.0], [-2.537, 17.658, 0.0], [0.0, 0.0, 31.072]], "elements": ["Ta", "Ta", "Ta", "N", "N", "N", "N", "N", "N", "N", "N", "N", "Ta", "Ta", "Ta", "Ta", "Ta", "Ta", "Ta", "Ta", "Ta", "N", "N", "N", "N", "N", "N", "N", "N", "N", "Ta", "Ta", "Ta", "Ta", "Ta", "Ta", "Ta", "Ta", "Ta", "N", "N", "N", "N", "N", "N", "N", "N", "N", "Ta", "Ta", "Ta", "Ta", "Ta", "Ta", "Ta", "Ta", "Ta", "N", "N", "N", "N", "N", "N", "N", "N", "N", "Ta", "Ta", "Ta", "Ta", "Ta", "Ta", "Ta", "Ta", "Ta", "N", "N", "N", "N", "N", "N", "N", "N", "N", "Ta", "Ta", "Ta", "Ta", "Ta", "Ta", "Cd", "Cd", "Cd", "Cd", "Cd", "Cd", "Cd", "Cd", "Cd", "Cd", "Cd", "Cd", "Cd", "Cd", "Cd", "Cd", "Cd", "Cd", "Cd", "Cd", "Cd", "Cd", "Cd", "Cd", "Cd", "Cd", "Cd", "Cd", "Cd", "Cd", "Cd", "Cd", "Cd", "Cd", "Cd", "Cd", "Cd", "Cd", "Cd", "Cd", "Cd", "Cd", "Cd", "Cd", "Cd", "Cd", "Cd", "Cd", "Cd", "Cd", "Cd", "Cd", "Cd", "Cd", "Cd", "Cd"], "positions_angstrom": [[4.178, 4.462, 6.257], [3.333, 10.348, 6.257], [2.487, 16.235, 6.257], [1.261, 1.68, 6.33], [0.416, 7.566, 6.33], [-0.43, 13.452, 6.33], [4.218, 2.735, 5.5], [3.372, 8.621, 5.5], [2.526, 14.507, 5.5], [3.668, 0.062, 6.574], [2.823, 5.948, 6.574], [1.977, 11.834, 6.574], [5.208, 1.657, 6.729], [4.363, 7.543, 6.729], [3.517, 13.429, 6.729], [0.792, 5.702, 6.825], [-0.053, 11.588, 6.825], [-0.899, 17.474, 6.825], [2.24, 2.652, 7.735], [1.394, 8.538, 7.735], [0.549, 14.424, 7.735], [5.058, 5.81, 8.11], [4.213, 11.696, 8.11], [3.367, 17.582, 8.11], [4.017, 1.968, 8.535], [3.172, 7.854, 8.535], [2.326, 13.741, 8.535], [1.384, 4.321, 8.486], [0.539, 10.207, 8.486], [-0.307, 16.093, 8.486], [5.268, 3.783, 8.735], [4.422, 9.669, 8.735], [3.577, 15.555, 8.735], [3.004, 5.746, 8.731], [2.158, 11.632, 8.731], [1.313, 17.519, 8.731], [0.846, 0.976, 9.685], [0.0, 6.862, 9.685], [-0.846, 12.748, 9.685], [3.657, 4.222, 10.139], [2.816, 10.118, 10.138], [1.966, 16.002, 10.146], [2.604, 0.355, 10.462], [1.763, 6.24, 10.446], [0.918, 12.132, 10.453], [-0.015, 2.611, 10.471], [-0.854, 8.508, 10.451], [-1.702, 14.392, 10.462], [1.576, 4.078, 10.665], [0.738, 9.974, 10.658], [-0.116, 15.858, 10.674], [3.818, 2.132, 10.679], [2.978, 8.028, 10.662], [2.13, 13.911, 10.674], [4.537, 5.234, 11.668], [3.689, 11.117, 11.677], [2.834, 17.0, 11.691], [2.255, 2.604, 12.126], [1.422, 8.5, 12.109], [0.571, 14.38, 12.124], [0.375, 4.561, 12.383], [-0.462, 10.461, 12.369], [-1.326, 16.335, 12.411], [4.458, 1.007, 12.417], [3.628, 6.913, 12.367], [2.781, 12.785, 12.401], [0.142, 2.417, 12.632], [-0.688, 8.324, 12.591], [-1.544, 14.199, 12.61], [2.37, 0.486, 12.628], [1.546, 6.384, 12.592], [0.704, 12.263, 12.609], [3.155, 3.681, 13.618], [2.328, 9.529, 13.635], [1.481, 15.43, 13.635], [0.724, 0.856, 14.012], [-0.091, 6.761, 13.913], [-0.945, 12.612, 13.959], [4.9, 2.97, 14.307], [4.104, 8.841, 14.312], [3.257, 14.712, 14.299], [2.238, 5.347, 14.31], [1.401, 11.186, 14.316], [0.505, 17.073, 14.328], [0.14, 4.741, 14.503], [-0.677, 10.569, 14.496], [-1.562, 16.491, 14.552], [4.617, 0.788, 14.56], [3.82, 6.7, 14.483], [2.974, 12.562, 14.536], [3.61, 18.365, 17.492], [6.536, 18.409, 17.39], [5.041, 20.045, 15.72], [2.544, 23.534, 17.127], [8.105, 20.778, 16.832], [5.446, 23.02, 16.92], [4.23, 25.613, 15.784], [1.812, 28.832, 17.161], [6.972, 25.976, 16.958], [4.659, 28.28, 16.975], [3.491, 31.398, 15.725], [2.432, 33.368, 17.452], [5.867, 30.95, 17.405], [5.494, 33.686, 16.765], [4.311, 17.223, 20.179], [7.302, 17.169, 19.924], [5.516, 19.812, 19.939], [3.932, 22.288, 19.722], [2.527, 19.813, 20.046], [6.884, 22.26, 19.392], [5.252, 24.811, 20.043], [3.603, 27.285, 19.817], [2.261, 24.792, 19.939], [6.554, 27.313, 19.507], [4.98, 29.789, 20.081], [3.453, 32.267, 19.951], [2.005, 29.797, 20.021], [6.418, 32.366, 19.852], [2.612, 18.094, 22.786], [5.585, 18.094, 22.786], [3.948, 20.616, 22.786], [2.312, 23.139, 22.786], [6.921, 20.616, 22.786], [5.285, 23.139, 22.786], [3.648, 25.661, 22.786], [2.011, 28.184, 22.786], [6.621, 25.661, 22.786], [4.985, 28.184, 22.786], [3.348, 30.706, 22.786], [1.712, 33.229, 22.786], [6.321, 30.706, 22.786], [4.685, 33.229, 22.786], [4.148, 17.253, 25.572], [7.121, 17.253, 25.572], [5.485, 19.775, 25.572], [3.848, 22.298, 25.572], [2.512, 19.775, 25.572], [6.821, 22.298, 25.572], [5.185, 24.82, 25.572], [3.548, 27.343, 25.572], [2.212, 24.82, 25.572], [6.521, 27.343, 25.572], [4.885, 29.866, 25.572], [3.248, 32.388, 25.572], [1.912, 29.866, 25.572], [6.221, 32.388, 25.572]]}, "structure_relaxed_by_DFT": {"cell_angstrom": [[5.946, 0.0, 0.0], [-2.537, 17.658, 0.0], [0.0, 0.0, 31.072]], "elements": ["Ta", "Ta", "Ta", "N", "N", "N", "N", "N", "N", "N", "N", "N", "Ta", "Ta", "Ta", "Ta", "Ta", "Ta", "Ta", "Ta", "Ta", "N", "N", "N", "N", "N", "N", "N", "N", "N", "Ta", "Ta", "Ta", "Ta", "Ta", "Ta", "Ta", "Ta", "Ta", "N", "N", "N", "N", "N", "N", "N", "N", "N", "Ta", "Ta", "Ta", "Ta", "Ta", "Ta", "Ta", "Ta", "Ta", "N", "N", "N", "N", "N", "N", "N", "N", "N", "Ta", "Ta", "Ta", "Ta", "Ta", "Ta", "Ta", "Ta", "Ta", "N", "N", "N", "N", "N", "N", "N", "N", "N", "Ta", "Ta", "Ta", "Ta", "Ta", "Ta", "Cd", "Cd", "Cd", "Cd", "Cd", "Cd", "Cd", "Cd", "Cd", "Cd", "Cd", "Cd", "Cd", "Cd", "Cd", "Cd", "Cd", "Cd", "Cd", "Cd", "Cd", "Cd", "Cd", "Cd", "Cd", "Cd", "Cd", "Cd", "Cd", "Cd", "Cd", "Cd", "Cd", "Cd", "Cd", "Cd", "Cd", "Cd", "Cd", "Cd", "Cd", "Cd", "Cd", "Cd", "Cd", "Cd", "Cd", "Cd", "Cd", "Cd", "Cd", "Cd", "Cd", "Cd", "Cd", "Cd"], "positions_angstrom": [[4.178, 4.462, 6.257], [3.333, 10.348, 6.257], [2.487, 16.235, 6.257], [1.261, 1.68, 6.33], [0.416, 7.566, 6.33], [-0.43, 13.452, 6.33], [4.218, 2.735, 5.5], [3.372, 8.621, 5.5], [2.526, 14.507, 5.5], [3.668, 0.062, 6.574], [2.823, 5.948, 6.574], [1.977, 11.834, 6.574], [5.208, 1.657, 6.729], [4.363, 7.543, 6.729], [3.517, 13.429, 6.729], [0.792, 5.702, 6.825], [-0.053, 11.588, 6.825], [-0.899, 17.474, 6.825], [2.24, 2.652, 7.735], [1.394, 8.538, 7.735], [0.549, 14.424, 7.735], [5.058, 5.81, 8.11], [4.213, 11.696, 8.11], [3.367, 17.582, 8.11], [4.017, 1.968, 8.535], [3.172, 7.854, 8.535], [2.326, 13.741, 8.535], [1.384, 4.321, 8.486], [0.539, 10.207, 8.486], [-0.307, 16.093, 8.486], [5.268, 3.783, 8.735], [4.422, 9.669, 8.735], [3.577, 15.555, 8.735], [3.004, 5.746, 8.731], [2.158, 11.632, 8.731], [1.313, 17.519, 8.731], [0.846, 0.976, 9.685], [0.0, 6.862, 9.685], [-0.846, 12.748, 9.685], [3.648, 4.213, 10.11], [2.805, 10.102, 10.109], [1.959, 15.991, 10.117], [2.612, 0.346, 10.459], [1.772, 6.231, 10.448], [0.927, 12.12, 10.452], [-0.024, 2.618, 10.479], [-0.864, 8.512, 10.46], [-1.708, 14.396, 10.468], [1.572, 4.075, 10.661], [0.734, 9.969, 10.652], [-0.117, 15.852, 10.664], [3.809, 2.127, 10.673], [2.969, 8.019, 10.658], [2.128, 13.902, 10.666], [4.546, 5.236, 11.63], [3.701, 11.118, 11.637], [2.841, 17.01, 11.651], [2.236, 2.584, 12.098], [1.411, 8.476, 12.088], [0.562, 14.356, 12.096], [0.378, 4.564, 12.372], [-0.457, 10.455, 12.354], [-1.32, 16.336, 12.382], [4.458, 1.018, 12.393], [3.635, 6.912, 12.359], [2.792, 12.79, 12.373], [0.13, 2.422, 12.619], [-0.693, 8.32, 12.582], [-1.541, 14.199, 12.603], [2.372, 0.48, 12.613], [1.556, 6.375, 12.584], [0.716, 12.256, 12.598], [3.16, 3.678, 13.573], [2.34, 9.532, 13.592], [1.486, 15.431, 13.588], [0.72, 0.856, 13.962], [-0.073, 6.775, 13.9], [-0.913, 12.633, 13.945], [4.922, 2.998, 14.285], [4.123, 8.858, 14.271], [3.27, 14.724, 14.27], [2.26, 5.359, 14.281], [1.421, 11.198, 14.28], [0.51, 17.086, 14.288], [0.127, 4.763, 14.484], [-0.685, 10.6, 14.469], [-1.586, 16.488, 14.507], [4.619, 0.778, 14.528], [3.839, 6.707, 14.479], [3.0, 12.546, 14.493], [3.485, 18.418, 17.461], [6.386, 18.315, 17.411], [5.041, 20.02, 15.655], [2.492, 23.519, 17.147], [7.889, 20.767, 16.804], [5.334, 22.824, 16.934], [4.177, 25.662, 15.737], [1.439, 28.624, 17.022], [6.695, 25.795, 17.105], [4.369, 28.402, 17.06], [3.559, 31.445, 15.681], [2.303, 33.334, 17.424], [5.983, 31.034, 17.342], [5.405, 33.714, 16.702], [4.308, 17.235, 20.046], [7.29, 17.172, 19.922], [5.473, 19.828, 19.896], [3.879, 22.312, 19.786], [2.482, 19.83, 19.929], [6.841, 22.282, 19.42], [5.222, 24.812, 19.921], [3.606, 27.289, 19.89], [2.248, 24.809, 19.89], [6.571, 27.313, 19.56], [4.992, 29.788, 19.904], [3.469, 32.275, 19.893], [2.036, 29.819, 19.827], [6.422, 32.362, 19.816], [2.624, 18.112, 22.63], [5.598, 18.112, 22.63], [3.961, 20.634, 22.63], [2.324, 23.157, 22.63], [6.934, 20.634, 22.63], [5.298, 23.157, 22.63], [3.661, 25.68, 22.63], [2.024, 28.202, 22.63], [6.634, 25.68, 22.63], [4.997, 28.202, 22.63], [3.361, 30.725, 22.63], [1.724, 33.247, 22.63], [6.334, 30.725, 22.63], [4.697, 33.247, 22.63], [4.161, 17.271, 25.415], [7.134, 17.271, 25.415], [5.498, 19.794, 25.415], [3.861, 22.316, 25.415], [2.524, 19.794, 25.415], [6.834, 22.316, 25.415], [5.197, 24.839, 25.415], [3.561, 27.361, 25.415], [2.224, 24.839, 25.415], [6.534, 27.361, 25.415], [4.897, 29.884, 25.415], [3.261, 32.407, 25.415], [1.924, 29.884, 25.415], [6.234, 32.407, 25.415]]}, "work_of_adhesion_is_capped": "The calculated work to part is larger than the metal's own work of cohesion, so the work of adhesion is the latter. The work to part is the interface's, and a margin of under about 0.1 J/m² doesn't settle which would break first.", "notes_on_the_results": {"warnings": ["The first layer's atoms have moved sideways against one another by 0.6 Å in rms, so that layer has turned or rearranged under the rest of the film, and the results are for that structure. In PET-MAD this placing takes 1.21 J/m² to part, against a median of 1.19 for all 16.", "The first layer has been pulled out of shape. For 3 of its 14 Cd, the nearest atom of the film's other layers is 4.27 to 4.40 Å away, against 3.24 Å as it was laid. Parting the film just behind that layer wasn't calculated.", "In every placing that PET-MAD tried, some atom left its layer, so this interface is not abrupt."]}, "run_times": ["search of a film's placings with PET-MAD (146 atoms): 161 s on 16 vCPUs (AMD EPYC).", "r²SCAN+rVV10 relaxation of a slab, 5 runs (56 to 146 atoms): 91 to 1,650 s each on 16 vCPUs (Intel Xeon)."]}